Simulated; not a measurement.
{"formula": "GeVO2", "space_group": "C2/m", "property": "plasma frequency and Fermi velocity", "method": {"name": "r²SCAN+U (U = 1 eV on V)", "program": "The DFT code and BoltzTraP2 26.3.1", "known_error": "In our tests on 28 metals, its plasma frequencies missed the measured ones by 13% in the median and were mostly too high, most of all in the magnets Fe and FeSn, at 1.7 and 2.6 times the measured."}, "notes": ["BoltzTraP2 interpolated the bands from 5121 irreducible k-points. The sums over the Fermi surface are at 300 K, without spin–orbit coupling. The plasma frequency is Drude's, unscreened. All electrons are taken to have one mean free path λ, which isn't calculated. Correlations that make electrons heavier are left out.", "These figures depend on the U, and this method can leave a real Mott insulator metallic.", "These are the figures of the magnetic order that is given, and can change much with that order.", "The remaining notes are on the crystal's structure and ground state.", "r²SCAN+U can choose the wrong magnetic order, or give one to a crystal that really has none.", "With a U, an order of the d orbitals can distort a crystal far more than it really does."], "caution": "The crystal's structure or ground state is in some doubt; see the notes after the results.", "structure": {"cell": {"a": 5.191, "b": 2.938, "c": 6.555, "beta": 104.27}, "sites": [["Ge", "2a", 0, 0, 0], ["V", "2d", 0, 0.5, 0.5], ["O", "4i", 0.108, 0, 0.333]], "relaxed_in": "r²SCAN+U (U = 1 eV on V)", "starting_structure": "a calculated one from the Alexandria database"}, "values": {"plasma_frequency_eV": 5.5, "rms_fermi_velocity_1e5_m_per_s": 10.5, "resistivity_times_mean_free_path_1e-16_ohm_m2": 17.6, "lowest_plasma_frequency_eV": 1.1, "highest_plasma_frequency_eV": 6.86, "resistivity_times_mean_free_path_along_best_axis_1e-16_ohm_m2": 11.7, "resistivity_times_mean_free_path_along_worst_axis_1e-16_ohm_m2": 434}, "ground_state": {"method": "r²SCAN+U", "program": "dft", "energy_above_hull_meV_per_atom": 180, "magnetic_order": "antiferromagnetic"}, "notes_on_the_results": {"notes": ["The plasma frequency is 6.86 eV along a, 6.51 along b and 1.10 normal to the ab plane, with a root mean square of 5.50.", "The resistivity times λ is 11.7 × 10⁻¹⁶ Ω m² along a, 12.1 along b and 434 normal to the ab plane, with a harmonic mean of 17.6.", "The remaining notes are on the crystal's structure and ground state.", "The crystal's relaxation began in space group R-3m with 4 atoms in the primitive cell, and didn't keep that symmetry.", "Against the structure on which the magnetic orders were first compared, the lowest one's relaxation strains the crystal by up to 1.4%.", "The crystal comes out as a metal with its U, which suits insulators: a U favours moments, and an order of charges or orbitals that would open a gap can be missed."]}, "run_times": {"this_property": ["r²SCAN+U single point with band energies, 12 runs (8 atoms, 3,136 k-points, spin-polarised): from 25 s (bands at 320 k-points) to 46 s (bands at 1,024 k-points) on 16 vCPUs, summing to 7.2 min.", "BoltzTraP2, band interpolation and Boltzmann transport, 3 runs (8 atoms): from 12 s (8 bands, 213 irreducible k-points) to 28 s (8 bands, 1,675 irreducible k-points) on 4 vCPUs (AMD EPYC), summing to 55 s.", "BoltzTraP2, band interpolation and Boltzmann transport (8 atoms, 8 bands, 5,121 irreducible k-points): 71 s on 32 vCPUs (Intel Xeon).", "Together these used 2.6 vCPU-hours."]}}